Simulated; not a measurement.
{"what": "the Sb 3d, Si 2p and O 1s XPS lines at a defect", "defect": "a dangling bond on Si, backed by three Si (a model of the Pb1 centre)", "passivant": "Sb in place of the Si", "place": "0.7 Å into the Si from interface 2, Si(001) under SiO₂", "stack": "SiO₂ on Si(001)", "series": ["XPS lines: one dangling bond's passivants (at H136, a dangling bond on Si, backed by three Si (a model of the Pb1 centre)) in a stack of SiO₂ on Si(001), by the passivant", "XPS lines: Sb in place of the Si on the dangling bonds in a stack of SiO₂ on Si(001)"], "model": "The clean cell has 258 atoms and is 12.2 × 12.2 Å in the plane. It repeats 18 Å of Si and 12 Å of amorphous SiO₂, with no vacuum. In the plane the Si has r²SCAN's lattice constant (a = 5.444 Å). The film is one small, fully bonded network of about 2.3 g/cm³, which stands in for the glass. The channel's atoms with one, two and three bonds to O number 2, 6 and 2 at interface 1, and 4, 5 and 2 at interface 2. The cell is one of 48 networks that were annealed by switching bonds under a model of springs, with six H atoms on chosen sorts of site. The learned potential PET-MAD relaxed the lowest, and r²SCAN chose among eight for a low energy, a clean gap, a small field in the channel and a usual density. The cell was aged until 47 anneals and pushes with PET-MAD proposed nothing that r²SCAN put 0.01 eV lower. r²SCAN then relaxed its atoms and its period. A real interface has many local structures, and this is only one.", "method": "XPS binding energies by ΔSCF in VASP 6.6.1, with plane waves to 420 eV and PAW potentials, in the screened hybrid HSE06, the meta-GGA r²SCAN and the GGA PBEsol, each self-consistent. A binding energy is the total energy with one core electron taken from one atom, less the ground state's, with the atoms held. The valence electrons relax about the hole. The hole is spherical and has no spin, and the other core electrons are frozen, so there are no multiplets, spin–orbit splittings, satellites or widths. The structures were relaxed beforehand in our DFT code's HSE06. The runs have the one k-point (¼, ¼, ¼). The electron leaves the cell, and the hole's periodic images are removed by this study's own solution of Komsa and Pasquarello's model, with the layers' calculated optical permittivities. That leaves a lone hole at its nearest interface, with the thick layer on each side going on for ever, and with any layer of under 8.5 Å between them as it is. No layer has free carriers. The defect has the lowest form that a search found near its site, from starts that were built by rule or proposed by learned potentials. It's named as it was built, and its bonds show what it became. Only a few of the added and near atoms have a hole. Most near ones were picked for a bond to an added atom or for the largest change of their potential in our DFT code, so they aren't typical. Each charge has the spin that a search for lower electronic states found in our DFT code, and keeps it with the hole. Of the charges that stayed at the defect, those given are up to three that HSE06 has lowest as the Fermi level crosses the gap of Si, with the one at its top, and the neutral one of a bare O vacancy. None under −4 was tried, and those over +4 only for some impurities and added protons. The defect's own images are removed by that model too, with static permittivities, and its cell is lined up with the clean stack at the far atoms. The PAW files are H, O, Sb_d_GW and Si_GW. VASP's warning from BRMIX comes once, as a charged cell's run starts from neutral atoms' densities, and is harmless there. Where mixing didn't settle, a run went on by direct minimisation, and any error from FEXCP is that first try's.", "known_errors": "Against measurements, this study's HSE06 values (r²SCAN's at metals) were off on average by 0.32 eV (28.4%) in 55 shifts of atoms at interfaces or defects (with the right sign in 50 of the 51 of 0.3 eV or more), 0.33 eV (12.1%) in 16 shifts between layers (with the right sign in 16 of the 16 of 0.3 eV or more) and 0.42 eV (42% of a typical shift of 1 eV) in 38 lines counted from another element's or from a metal's Fermi level. Our marks are 25% with nine right signs in ten for each of the first two groups, and 0.5 eV for the third. By those, the first misses. Without GeO₂'s values, whose miss led us to change Ge's PAW file, the first group was 0.29 eV (26.6%) off, and the first misses. 49 more measured values have no calculated one. A measured peak's assignment to a bonding is itself often inferred, and some were measured on another shell, as Ga's and Ge's 3d. Of the shifts in the first two groups, Si's 36 were 0.20 eV (10.8%) off; O's 12 were 0.50 eV (32.1%) off. As a test of the frozen core, HSE06's shifts between gas molecules were set against all-electron ΔSCF in PySCF: Sb 3d was, in one shift, 0.10 eV (3%) too large; Si 2p was, on average over 5 shifts, 0.26 eV (12%) too large; O 1s was, on average over 15 shifts, 0.02 eV (1%) off. In r²SCAN, a cell of twice the area moved six shifts in three clean stacks by up to 0.04 eV (4% of a shift of 1 eV), and a 4 × 4 mesh of k-points by up to 0.01. A shift between two layers includes this model's interface dipole. Its error can only be judged from the band offsets, which have the functional's own error too. In our DFT code's HSE06 its barrier for holes from Si into amorphous SiO₂, as a mean over its interfaces, is 0.74 eV (17%) under the median of 4 laboratories' measurements. Over this study's defects the size checks average 0.02, 0.03 and 0.07 eV at charges 0, ±1 and ±2 (about 9, 3 and 6% of the initial-state changes), though far-reaching forms have none. At ±3 and ±4, where few have one, the correction for the defect's images averages 0.4 eV (25%). No higher charge has one, so those are the least sure. ", "conventions": "A shift is positive where the binding energy is higher, and counts from a layer's mean line in the clean stack: Si 2p from that of the Si and O 1s from that of the amorphous SiO₂. A mean line is that of the layer's regular inner atoms, with their mean initial state and the mean screening of up to three of them. A shift's initial-state part is that of the core's Kohn–Sham level in the ground state, and its final-state part is the rest, which comes from how the hole is screened. Each binding energy is calculated as a difference from the same line in a gas, and put on an absolute scale by the measured Si 2p at 107.3 eV in SiH₄ (as given in Ozaki, arXiv:1607.05544, 2016) and O 1s at 539.9 eV in H₂O (as given in Huang, J. Chem. Theory Comput., 20, 7990, 2024). A shift uses no measured value. The valence edge of Si is its bulk's, at the layer's middle in the clean stack, in each functional's own bands, and a crystal's includes spin–orbit coupling. Its distance from this cell's last filled level is our DFT code's, with r²SCAN's for PBEsol. A measurement from the Fermi level is higher by that level's height over the edge. An IAO charge is an atom's charge in our DFT code's intrinsic atomic orbitals, in HSE06, without the hole. Atoms keep their numbers in the clean stack. A depth counts from the plane that divides two layers, which an interface's own atoms can lie on either side of. Both interfaces are Si(001) under SiO₂. Added atoms follow the last. A change is an atom's binding energy with the defect, less its own in the clean stack. Places in Å count from the defect's centre, with z across the layers.", "mean_lines_of_the_clean_stack": [{"line": "Si 2p", "layer": "Si", "inner_atoms": 90, "of_which_a_hole_counts_in_the_mean": 1, "shift_eV": "the zero", "Si 2p binding energy from the valence edge of Si, eV": {"HSE06": 99.15, "r²SCAN": 99.29, "PBEsol": 99.62}, "standard_deviation_of_their_initial_state_shifts_in_PBEsol_eV": 0.07, "slope_of_the_layer's_initial_state_shifts_along_z_in_PBEsol_eV_per_nm": 0.03, "part of the line that is screening by the other layers, in the continuum model, eV": 0.02}, {"line": "Si 2p", "layer": "amorphous SiO₂", "inner_atoms": 23, "of_which_a_hole_counts_in_the_mean": 3, "shift_eV": {"HSE06": 4.09, "r²SCAN": 4.21, "PBEsol": 3.82}, "Si 2p binding energy from the valence edge of Si, eV": {"HSE06": 103.24, "r²SCAN": 103.5, "PBEsol": 103.43}, "standard_deviation_of_their_initial_state_shifts_in_PBEsol_eV": 0.13, "slope_of_the_layer's_initial_state_shifts_along_z_in_PBEsol_eV_per_nm": 0.11, "part of the line that is screening by the other layers, in the continuum model, eV": -0.22}, {"line": "O 1s", "layer": "amorphous SiO₂", "inner_atoms": 42, "of_which_a_hole_counts_in_the_mean": 3, "shift_eV": "the zero", "O 1s binding energy from the valence edge of Si, eV": {"HSE06": 532.3, "r²SCAN": 532.63, "PBEsol": 532.79}, "standard_deviation_of_their_initial_state_shifts_in_PBEsol_eV": 0.1, "slope_of_the_layer's_initial_state_shifts_along_z_in_PBEsol_eV_per_nm": 0.11, "part of the line that is screening by the other layers, in the continuum model, eV": -0.22}], "the_same_atoms_in_the_clean_stack": [{"atom": "Si8", "place": "0.1 Å into the Si from interface 2", "bonds_angstrom": {"O134": 1.606, "O135": 1.61, "O235": 1.623, "Si7": 2.403}, "iao_charge": 1.45, "Si 2p shift, eV": {"HSE06": 2.28, "r²SCAN": 2.36, "PBEsol": 2.08}, "parts_of_PBEsol's_shift_eV": {"initial_state": 0.91, "final_state": 1.17}}, {"atom": "O135", "place": "0.5 Å into the Si from interface 2", "bonds_angstrom": {"Si8": 1.61, "Si20": 1.656}, "bond_angles_degrees": [133], "iao_charge": -0.9, "O 1s shift, eV": {"HSE06": -1.54, "r²SCAN": -1.53, "PBEsol": -1.49}, "parts_of_PBEsol's_shift_eV": {"initial_state": -0.16, "final_state": -1.33}}], "with_the_defect": [{"charge": "0", "net_spin_moment_mu_B": 0, "Fermi levels at which our DFT code's HSE06 has it lowest of the charges that stayed at the defect, in eV over the valence edge of Si where that layer comes nearest, in a gap of 1.13 eV": [0.0, 1.13], "place": "0.3 Å into the Si from interface 2", "new_bonds_angstrom": {"Si8–Sb259": 2.63, "Si16–Sb259": 2.59, "Si17–Sb259": 2.57}, "atoms_with_a_hole": [{"atom": "Sb259", "which": "added", "place": "0.3 Å into the Si from interface 2", "bonds_angstrom": {"Si17": 2.571, "Si16": 2.593, "Si8": 2.632}, "bond_angles_degrees": [97, 98, 98], "iao_charge": 0.0, "Sb 3d binding energy from the valence edge of Si, less that of gaseous SbH₃ from the vacuum, eV": {"HSE06": -8.07, "r²SCAN": -7.87, "PBEsol": -7.66}}, {"atom": "Si8", "which": "bonded to the added Sb", "place": "0.1 Å into the Si from interface 2", "bonds_angstrom": {"O134": 1.602, "O135": 1.607, "O235": 1.625, "Sb259": 2.632}, "iao_charge": 1.43, "Si 2p shift, eV": {"HSE06": 2.27, "r²SCAN": 2.36, "PBEsol": 2.08}, "parts_of_PBEsol's_shift_eV": {"initial_state": 1.07, "final_state": 1.01}, "change_eV": {"HSE06": 0.0, "r²SCAN": 0.0, "PBEsol": 0.0}, "parts_of_PBEsol's_change_eV": {"initial_state": 0.16, "final_state": -0.16}}, {"atom": "O135", "which": "3.6 Å from the defect's centre", "place": "0.5 Å into the Si from interface 2", "bonds_angstrom": {"Si8": 1.607, "Si20": 1.658}, "bond_angles_degrees": [135], "iao_charge": -0.9, "O 1s shift, eV": {"HSE06": -1.49, "r²SCAN": -1.48, "PBEsol": -1.45}, "parts_of_PBEsol's_shift_eV": {"initial_state": -0.1, "final_state": -1.35}, "change_eV": {"HSE06": 0.04, "r²SCAN": 0.05, "PBEsol": 0.04}, "parts_of_PBEsol's_change_eV": {"initial_state": 0.06, "final_state": -0.02}}], "near_atoms_angstrom": {"Sb259": [0.0, 0.0, 0.0], "Si17": [-0.75, 1.78, 1.69], "Si16": [0.36, -1.94, 1.69], "Si8": [2.51, 0.77, -0.2], "O209": [1.62, -2.16, -2.08], "O191": [0.95, 0.13, -3.28], "O235": [2.82, 1.12, -1.75], "O135": [3.53, -0.4, 0.21], "O205": [0.76, 2.59, -2.35], "O134": [2.98, 1.99, 0.72], "Si160": [1.77, 1.48, -2.93], "Si4": [-1.56, 3.6, 0.44], "Si6": [0.61, -3.89, 0.4], "O204": [-3.55, -1.24, -1.26], "Si27": [2.19, -1.4, 3.06], "O215": [-1.74, -1.64, -3.23], "Si170": [1.53, -1.36, -3.48]}, "PBEsol's initial-state changes of the near atoms' lines, with no hole, eV": {"Si17 2p": 0.1, "Si16 2p": 0.11, "Si8 2p": 0.16, "O209 1s": 0.03, "O191 1s": 0.03, "O235 1s": 0.03, "O135 1s": 0.06, "O205 1s": 0.02, "O134 1s": 0.05, "Si160 2p": 0.02, "Si4 2p": -0.03, "Si6 2p": -0.02, "O204 1s": -0.01, "Si27 2p": 0.0, "O215 1s": -0.01, "Si170 2p": 0.03}}], "agreement_of_the_functionals_on_the_changes": {"margin": 0.1, "all methods": {"on_each_atom's_sign": {"agree": 0, "disagree": 0, "too_close_to_tell": 2}, "on_each_pair's_order": {"agree": 0, "disagree": 0, "too_close_to_tell": 1}}, "r²SCAN against HSE06": {"on_each_atom's_sign": {"agree": 0, "disagree": 0, "too_close_to_tell": 2}, "on_each_pair's_order": {"agree": 0, "disagree": 0, "too_close_to_tell": 1}, "mean_difference": 0.005, "mean_absolute_difference_as_percent_of_the_mean_size": null, "mean_absolute_difference_in_changes_between_atoms_as_percent_of_their_mean_size": null}, "PBEsol against HSE06": {"on_each_atom's_sign": {"agree": 0, "disagree": 0, "too_close_to_tell": 2}, "on_each_pair's_order": {"agree": 0, "disagree": 0, "too_close_to_tell": 1}, "mean_difference": 0.0, "mean_absolute_difference_as_percent_of_the_mean_size": null, "mean_absolute_difference_in_changes_between_atoms_as_percent_of_their_mean_size": null}}, "median minutes for one hole on 32 CPUs, with each functional starting from the last one's orbitals": {"PBEsol": 4.8, "r²SCAN": 6.1, "HSE06": 21.1}, "run_times": ["single points of the ground state in VASP, in PBEsol, then r²SCAN, then HSE06, 2 runs (257 to 258 atoms): 2,171 to 3,083 s each on 32 vCPUs (AMD EPYC, Intel Xeon).", "single points with a core hole in VASP, in PBEsol, then r²SCAN, then HSE06, 12 runs (257 to 258 atoms): 1,548 to 3,699 s each on 32 vCPUs (AMD EPYC, Intel Xeon)."]}